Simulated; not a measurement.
{"property": "core-level binding energies and their shifts (XPS)", "surface": "bare Cu(111)", "species": "SF6 (sulfur hexafluoride), after a reaction on the surface. It is split into F3S (with no bond to the surface) and 3 × F (bonded to the surface's Cu). Within the adsorbate 3 S–F bonds opened.", "series": ["Core levels of the products of the adsorption of fluorinating gases on bare Cu(111), changing the gas", "Core levels of the products of the adsorption of compounds of S on bare Cu(111), changing the ligands", "Core levels of the products of the adsorption of the compounds MF6 on bare Cu(111), changing the central atom M", "Core levels of the products of the adsorption of SF6 on the close-packed faces of bare metals, changing the metal", "Core levels of the products of the adsorption of SF6 on the metals, nitrides and oxides that meet in selective deposition, changing the surface"], "slab": "The slab was cut from the bulk crystal, with 4 atomic layers. The lowest 2 are held at the bulk's places. Here its cell has 64 Cu, S and 6 F in all, on 0.88 nm², which makes 1.14 of the added species per nm².", "definition": "A binding energy is the energy that takes one electron out of that atom's core shell, with the other electrons relaxed and the nuclei held, as in the main line of an X-ray photoelectron spectrum (XPS). It counts from the Fermi level. For a shift from a gas, the clean face's work function is added. A shift is this line less the other, so that a positive one is a higher binding energy. Its initial-state part is the change in the depth of the shell's Kohn–Sham level without a hole, and its final-state part is the rest, which is negative where the hole is better screened. Satellites, multiplets and vibrations are left out.", "method": "Plane-wave PAW DFT in VASP 6.6.1, in r²SCAN, RPBE and PBEsol, all on that one structure, with a cutoff of 450 eV, real-space projectors, Gaussian smearing of 0.15 eV, a shifted 4×4 mesh, and the Coulomb kernel cut off across the vacuum. The PAW files are Cu, S_GW and F. Each energy is the difference of two self-consistent total energies, with and without the hole (ΔSCF). The hole is spherical and has no spin, and the rest of the core is frozen. The runs have no spin. The electron goes to the Fermi level. Our own classical correction, for a charge and its mirror image with the calculated dipole, takes out the repulsion of the hole's periodic images. Charges are Bader's, from critic2, and count the hole's own. They're only a rough guide to a shift, since a hole makes its atom's basin swell, and the border between two atoms of one element moves easily. So a species' gain of Bader electrons overstates what the hole draws from the slab, most of all where its atom is bonded to the surface. A bond here is a distance within about 0.4 Å of the sum of two covalent radii.", "scale": "The calculation gives only differences, so each functional is made to match one measured line of each element, which no shift depends on: F 1s at 694.31 eV in HF gas (as given by Beach, 1985); S 2p3/2 at 170.2 eV in H2S gas (as given by Jolly, 1980); Cu 2p3/2 at 932.7 eV from the Fermi level in copper (as given by the X-Ray Data Booklet).", "known_errors": "Our lab check was on faces of metals, clean and with atoms or small molecules. r²SCAN missed 19 measured shifts of the substrate's own top atoms by 0.07 eV on average, or 20% of their mean size (RPBE by 0.06 eV and PBEsol by 0.06 eV), and by 0.1 at most, and had the right sign in 15 of the 15 of 0.2 eV or more. It missed 34 binding energies by 0.20 eV on average, or 0.05% (RPBE by 0.26 eV and PBEsol by 0.27 eV), and by 0.7 at most. In a change of those from one species or surface to another it missed by 0.29 eV, or 23% of the changes' mean size. That met our own marks. It had no case like this one, with such a species on this sort of substrate, so these values' errors may be larger. On the molecules by which we chose the PAW files, r²SCAN's shifts differed on average from those of all-electron PySCF, whose whole core relaxes, by 0.03 eV for F (3%; 8 molecules; 0.01 eV in the final-state part alone), 0.29 eV for S (6%; 6 molecules; 0.05 eV in the final-state part alone) and 0.09 eV for Cu (16%; 3 molecules; 0.10 eV in the final-state part alone). In tests on Al, Cu or Ru, a line moved by 0.02 eV on average and 0.07 at most with the holes twice as far apart, at the same coverage (6 holes, in PBEsol); by 0.01 eV on average and 0.02 at most with a finer k-mesh (6 holes, in PBEsol); by 0.04 eV on average and 0.14 at most with a cutoff of 600 eV and exact projectors (6 holes, in r²SCAN). At the top of a tall species the holes' distance moved one by 0.11 eV. No thicker slab of a metal was tested. No shift of a surface species from a free molecule was checked against measurements, and such a one also has the error of the face's vacuum level. The lines are for this coverage, and include the field of the species in the other cells. In three PBEsol tests outside metals, a quarter of the coverage moved a line by 0.14 to 0.37 eV, or 14 to 27% of the species' change to the vacuum level. A line also depends on its structure: bonds 0.02 Å shorter moved one molecule's Hf 4f by 0.22 eV.", "substrate": {"about": "Its own lines are of a hole in a supercell of 64 atoms of the bulk crystal, at the slab's calculated lattice. The scales' crystals have lattices of their own, so even a pure metal's line can differ a little from the one that sets its scale.", "binding_energy_eV": {"Cu 2p3/2": {"r²SCAN": 932.8, "RPBE": 932.81, "PBEsol": 932.81}}, "clean_face's_work_function_eV": {"r²SCAN": 4.85, "RPBE": 4.61, "PBEsol": 4.92}, "work_function_with_the_species_in_r²SCAN_eV": 4.77}, "lines": [{"line": "F 1s", "atom": "F1", "which_is": "F, bonded to 2 Cu of the surface", "atoms_like_it_with_itself": 3, "bond_lengths_ang": {"surface Cu": [2.1, 2.1]}, "height_over_the_clean_face's_outermost_heavy_atom_ang": 1.7, "binding_energy_eV": {"r²SCAN": 683.2, "RPBE": 683.17, "PBEsol": 683.25}, "shifts": [{"from": "free SF6's F bonded to S", "eV": {"r²SCAN": -6.83, "RPBE": -6.81, "PBEsol": -6.62}, "initial-state_part_in_r²SCAN_eV": -2.56, "final-state_part_in_r²SCAN_eV": -4.27}], "in_r²SCAN": {"bader_charge_without_and_with_the_hole_e": [-0.71, -0.07], "species'_gain_of_bader_electrons_with_the_hole": 0.38, "correction_for_the_hole's_images_already_included_eV": -0.02}}, {"line": "S 2p3/2", "atom": "S2", "which_is": "S in F3S (which has no bond to the surface), bonded to 3 F", "atoms_like_it_with_itself": 1, "bond_lengths_ang": {"F": [1.56, 1.56, 1.56]}, "height_over_the_clean_face's_outermost_heavy_atom_ang": 2.8, "doubt": "The hole draws much of an electron from the slab, although its species has no bond to the surface. That state may be weak in a spectrum, whose main line would then lie higher.", "binding_energy_eV": {"r²SCAN": 168.76, "RPBE": 168.43, "PBEsol": 168.39}, "shifts": [{"from": "free SF6's S bonded to 6 F", "eV": {"r²SCAN": -6.48, "RPBE": -6.52, "PBEsol": -6.25}, "initial-state_part_in_r²SCAN_eV": -2.76, "final-state_part_in_r²SCAN_eV": -3.72}], "in_r²SCAN": {"bader_charge_without_and_with_the_hole_e": [2.64, 1.97], "species'_gain_of_bader_electrons_with_the_hole": 0.94, "correction_for_the_hole's_images_already_included_eV": 0.0}}, {"line": "F 1s", "atom": "F3", "which_is": "F in F3S (which has no bond to the surface), bonded to S", "atoms_like_it_with_itself": 3, "bond_lengths_ang": {"S": [1.56]}, "height_over_the_clean_face's_outermost_heavy_atom_ang": 3.6, "doubt": "The hole draws much of an electron from the slab, although its species has no bond to the surface. That state may be weak in a spectrum, whose main line would then lie higher.", "binding_energy_eV": {"r²SCAN": 687.53, "RPBE": 687.33, "PBEsol": 687.32}, "shifts": [{"from": "free SF6's F bonded to S", "eV": {"r²SCAN": -2.5, "RPBE": -2.65, "PBEsol": -2.55}, "initial-state_part_in_r²SCAN_eV": 0.63, "final-state_part_in_r²SCAN_eV": -3.13}], "in_r²SCAN": {"bader_charge_without_and_with_the_hole_e": [-0.66, 0.01], "species'_gain_of_bader_electrons_with_the_hole": 0.7, "correction_for_the_hole's_images_already_included_eV": -0.09}}, {"line": "Cu 2p3/2", "atom": "Cu4", "which_is": "surface Cu bonded to 9 Cu, and to F of the species", "atoms_like_it_with_itself": 6, "bond_lengths_ang": {"Cu": "2.48 to 2.58", "species F": [2.1]}, "height_over_the_clean_face's_outermost_heavy_atom_ang": 0.0, "binding_energy_eV": {"r²SCAN": 932.41, "RPBE": 932.41, "PBEsol": 932.41}, "shifts": [{"from": "the substrate's own line", "eV": {"r²SCAN": -0.39, "RPBE": -0.4, "PBEsol": -0.4}, "initial-state_part_in_r²SCAN_eV": -0.47, "final-state_part_in_r²SCAN_eV": 0.08}], "in_r²SCAN": {"bader_charge_without_and_with_the_hole_e": [0.17, 0.66], "correction_for_the_hole's_images_already_included_eV": 0.0}}], "agreement_of_the_functionals": {"shifts_whose_sign_they_agree_on": 4, "shifts_whose_sign_they_disagree_on": 0, "their_mean_span": "0.16 eV, or 4% of the shifts' mean size"}, "clean_face's_top_atoms'_binding_energies_in_r²SCAN_eV": ["Cu bonded to 9 Cu, 0.0 Å deep: 932.48", "Cu bonded to 12 Cu, 2.0 Å deep: 932.77"], "structure": {"about": "In Å, with z along the outward normal. The atoms with lines are numbered, and the rest of the species and the slab's nearest atoms follow.", "cell_ang": [[10.07, 0.0, 0.0], [-5.035, 8.721, 0.0], [0.0, 0.0, 20.0]], "atoms": ["F1 0.00 0.00 0.00", "S2 1.71 0.99 1.13", "F3 2.85 1.65 1.97", "Cu4 0.42 3.19 -1.64", "F 0.57 1.65 1.96", "F 1.71 -0.33 1.97", "F 1.71 2.96 0.00", "F 3.44 -0.01 -0.02", "Cu 4.27 1.00 -1.64", "Cu 2.98 -1.24 -1.64", "Cu 0.45 -1.24 -1.64", "Cu -0.84 1.00 -1.64", "Cu 3.01 3.19 -1.64", "Cu -0.79 3.88 -3.70", "Cu -0.80 5.35 -1.69", "Cu -2.08 3.18 -1.68", "Cu 1.72 3.88 -3.70", "Cu 0.45 1.72 -3.71", "Cu 1.71 5.37 -1.71", "Cu 1.71 0.99 -1.80", "Cu 0.48 7.51 -1.71", "Cu 2.95 7.51 -1.71", "Cu -2.04 1.70 -3.70", "Cu 0.46 6.06 -3.72"]}, "run_times": ["the ground state of a slab in VASP, in PBEsol and then RPBE and then r²SCAN (71 atoms): 1,411 s on 16 vCPUs (AMD EPYC).", "a core hole of a slab in VASP, in PBEsol and then RPBE and then r²SCAN, 4 runs (71 atoms): 1,493 to 2,740 s each on 16 vCPUs (AMD EPYC, Intel Xeon)."]}